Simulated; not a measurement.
{"formula": "Cs2SrSnCl6", "space_group": "Fm-3m", "property": "band gap", "method": {"name": "HSE06, without phonons or spin–orbit coupling, but for the values that name the coupling", "program": "dft"}, "notes": ["The change that spin–orbit coupling makes to the gap is from HSE06 made self-consistent with it."], "structure": {"cell": {"a": 11.181}, "sites": [["Cs", "8c", 0.25, 0.25, 0.25], ["Sr", "4a", 0, 0, 0], ["Sn", "4b", 0.5, 0.5, 0.5], ["Cl", "24e", 0.2514, 0, 0]], "relaxed_in": "r²SCAN+rVV10", "starting_structure": "a calculated one from the Alexandria database"}, "values": {"band_gap_eV": 4.39, "gap_type": "direct", "valence_top_at": "L", "conduction_bottom_at": "L", "least_direct_gap_eV": 4.39, "band_gap_with_spin_orbit_eV": 4.3, "least_direct_gap_with_spin_orbit_eV": 4.3}, "ground_state": {"method": "r²SCAN+rVV10", "program": "dft", "energy_above_hull_meV_per_atom": 49, "band_gap_eV": 3.84, "band_gap_with_spin_orbit_eV": 3.74, "magnetic_order": "none"}, "notes_on_the_results": {"on_the_method": {"known_error": "In our tests on ten ionic halides to which it gave 4 to 6 eV, HSE06 was 1.1 to 2.6 eV narrower than the measured band gap."}}, "run_times": {"this_property": ["HSE06 single point with band energies, 2 runs (10 atoms, 16 k-points): 17 s (bands at 1 k-point) and 20 s (bands at 2 k-points) on 16 vCPUs (Intel Xeon).", "HSE06+SOC single point with band energies (10 atoms, 16 k-points, bands at 1 k-point): 67 s on 16 vCPUs (Intel Xeon).", "Together these used 28 vCPU-minutes."]}}